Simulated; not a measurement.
{"formula": "MoP2O8", "space_group": "P2_12_12", "property": "infrared spectrum", "method": {"name": "r²SCAN+rVV10, from the harmonic vibrations at Γ and the Born charges, with the response to a field in r²SCAN", "program": "dft", "known_error": "In our tests of r²SCAN on 200 measured infrared and Raman lines of 41 crystals, half of the frequencies were within 1.6% and nine in ten within 7%, soft ones worst, but no intensity was compared with a measurement."}, "notes": ["By symmetry, the optical modes are 15A, seen in Raman spectra alone; and 14B1 + 17B2 + 17B3, seen in both Raman and infrared spectra.", "Only a few kinds of bond are examined in naming a mode's motion, so it may also stretch others.", "The lines are at their harmonic, transverse frequencies. Stability away from Γ wasn't calculated. Intensities are areas, averaged over directions and for a mole of the formula as it's written. A relative one has the largest as 100, and is null where symmetry forbids the line. Brackets give the direction of the field that is absorbed. Only the main shares of the kinetic energy are given.", "The remaining notes are on the crystal's structure and ground state.", "In a wide-gap oxide of Ti, V, Nb, Ta, Mo or W, the gap in r²SCAN+rVV10 is typically 0 to 15% below the measured edge of absorption, by our tests."], "values": {"infrared_active_lines": 48, "strongest_line_cm-1": 1058, "its_intensity_km_per_mol": 2338, "total_intensity_km_per_mol": 9284, "highest_polar_longitudinal_frequency_cm-1": 1363, "lines": [{"frequency_cm-1": 47, "symmetry": "B2 (∥ b)", "relative_intensity": 0, "raman_active": true, "kinetic_energy": "O 71%, Mo 17%"}, {"frequency_cm-1": 58, "symmetry": "B3 (∥ a)", "relative_intensity": 0, "raman_active": true, "kinetic_energy": "O 76%"}, {"frequency_cm-1": 95, "symmetry": "B3 (∥ a)", "relative_intensity": 0, "raman_active": true, "kinetic_energy": "Mo 43%, O 40%, P 16%"}, {"frequency_cm-1": 97, "symmetry": "B2 (∥ b)", "relative_intensity": 0, "raman_active": true, "kinetic_energy": "Mo 47%, O 39%"}, {"frequency_cm-1": 117, "symmetry": "A", "relative_intensity": null, "raman_active": true, "kinetic_energy": "O 54%, Mo 27%, P 19%"}, {"frequency_cm-1": 119, "symmetry": "B3 (∥ a)", "relative_intensity": 0, "raman_active": true, "kinetic_energy": "O 90%"}, {"frequency_cm-1": 124, "symmetry": "B2 (∥ b)", "relative_intensity": 0, "raman_active": true, "kinetic_energy": "O 90%"}, {"frequency_cm-1": 143, "symmetry": "B1 (∥ c)", "relative_intensity": 0, "raman_active": true, "kinetic_energy": "O 86%"}, {"frequency_cm-1": 150, "symmetry": "B3 (∥ a)", "relative_intensity": 0, "raman_active": true, "kinetic_energy": "O 75%, P 17%"}, {"frequency_cm-1": 184, "symmetry": "A", "relative_intensity": null, "raman_active": true, "kinetic_energy": "O 70%, Mo 21%"}, {"frequency_cm-1": 192, "symmetry": "A", "relative_intensity": null, "raman_active": true, "kinetic_energy": "O 91%"}, {"frequency_cm-1": 193, "symmetry": "B1 (∥ c)", "relative_intensity": 0, "raman_active": true, "kinetic_energy": "O 97%"}, {"frequency_cm-1": 196, "symmetry": "B3 (∥ a)", "relative_intensity": 1, "raman_active": true, "kinetic_energy": "O 71%, Mo 24%"}, {"frequency_cm-1": 200, "symmetry": "B2 (∥ b)", "relative_intensity": 2, "raman_active": true, "kinetic_energy": "O 62%, Mo 23%, P 16%"}, {"frequency_cm-1": 203, "symmetry": "A", "relative_intensity": null, "raman_active": true, "kinetic_energy": "O 69%, Mo 19%"}, {"frequency_cm-1": 216, "symmetry": "B2 (∥ b)", "relative_intensity": 1, "raman_active": true, "kinetic_energy": "O 86%"}, {"frequency_cm-1": 230, "symmetry": "B1 (∥ c)", "relative_intensity": 0, "raman_active": true, "kinetic_energy": "O 66%, Mo 20%"}, {"frequency_cm-1": 237, "symmetry": "B3 (∥ a)", "relative_intensity": 0, "raman_active": true, "kinetic_energy": "O 81%"}, {"frequency_cm-1": 250, "symmetry": "B2 (∥ b)", "relative_intensity": 6, "raman_active": true, "kinetic_energy": "O 76%, Mo 17%"}, {"frequency_cm-1": 255, "symmetry": "B1 (∥ c)", "relative_intensity": 3, "raman_active": true, "kinetic_energy": "O 82%"}, {"frequency_cm-1": 259, "symmetry": "B2 (∥ b)", "relative_intensity": 6, "raman_active": true, "kinetic_energy": "O 72%, Mo 17%"}, {"frequency_cm-1": 267, "symmetry": "B3 (∥ a)", "relative_intensity": 4, "raman_active": true, "kinetic_energy": "O 65%, Mo 30%"}, {"frequency_cm-1": 287, "symmetry": "A", "relative_intensity": null, "raman_active": true, "kinetic_energy": "O 90%"}, {"frequency_cm-1": 310, "symmetry": "B2 (∥ b)", "relative_intensity": 7, "raman_active": true, "kinetic_energy": "O 89%"}, {"frequency_cm-1": 349, "symmetry": "B3 (∥ a)", "relative_intensity": 2, "raman_active": true, "kinetic_energy": "O 82%, P 18%"}, {"frequency_cm-1": 365, "symmetry": "A", "relative_intensity": null, "raman_active": true, "kinetic_energy": "O 94%"}, {"frequency_cm-1": 371, "symmetry": "B3 (∥ a)", "relative_intensity": 3, "raman_active": true, "kinetic_energy": "O 77%, P 17%"}, {"frequency_cm-1": 374, "symmetry": "B2 (∥ b)", "relative_intensity": 5, "raman_active": true, "kinetic_energy": "O 79%"}, {"frequency_cm-1": 377, "symmetry": "B1 (∥ c)", "relative_intensity": 0, "raman_active": true, "kinetic_energy": "O 88%"}, {"frequency_cm-1": 395, "symmetry": "B1 (∥ c)", "relative_intensity": 2, "raman_active": true, "kinetic_energy": "O 86%"}, {"frequency_cm-1": 399, "symmetry": "A", "relative_intensity": null, "raman_active": true, "kinetic_energy": "O 87%"}, {"frequency_cm-1": 422, "symmetry": "A", "relative_intensity": null, "raman_active": true, "kinetic_energy": "O 92%"}, {"frequency_cm-1": 441, "symmetry": "B1 (∥ c)", "relative_intensity": 0, "raman_active": true, "kinetic_energy": "O 93%"}, {"frequency_cm-1": 445, "symmetry": "B3 (∥ a)", "relative_intensity": 16, "raman_active": true, "kinetic_energy": "O 71%, P 29%"}, {"frequency_cm-1": 450, "symmetry": "B2 (∥ b)", "relative_intensity": 1, "raman_active": true, "kinetic_energy": "O 69%, P 29%"}, {"frequency_cm-1": 481, "symmetry": "B2 (∥ b)", "relative_intensity": 15, "raman_active": true, "kinetic_energy": "O 63%, P 36%"}, {"frequency_cm-1": 501, "symmetry": "B3 (∥ a)", "relative_intensity": 18, "raman_active": true, "kinetic_energy": "O 69%, P 28%"}, {"frequency_cm-1": 504, "symmetry": "A", "relative_intensity": null, "raman_active": true, "kinetic_energy": "O 94%"}, {"frequency_cm-1": 525, "symmetry": "B1 (∥ c)", "relative_intensity": 0, "raman_active": true, "kinetic_energy": "O 97%"}, {"frequency_cm-1": 560, "symmetry": "B2 (∥ b)", "relative_intensity": 0, "raman_active": true, "kinetic_energy": "O 64%, P 27%"}, {"frequency_cm-1": 582, "symmetry": "A", "relative_intensity": null, "raman_active": true, "kinetic_energy": "O 61%, P 38%"}, {"frequency_cm-1": 585, "symmetry": "B3 (∥ a)", "relative_intensity": 7, "raman_active": true, "kinetic_energy": "O 63%, P 29%"}, {"frequency_cm-1": 598, "symmetry": "B1 (∥ c)", "relative_intensity": 0, "raman_active": true, "kinetic_energy": "O 58%, P 40%"}, {"frequency_cm-1": 698, "symmetry": "B1 (∥ c)", "relative_intensity": 5, "raman_active": true, "kinetic_energy": "O 61%, P 39%"}, {"frequency_cm-1": 717, "symmetry": "A", "relative_intensity": null, "raman_active": true, "kinetic_energy": "O 57%, P 43%"}, {"frequency_cm-1": 796, "symmetry": "A", "relative_intensity": null, "raman_active": true, "kinetic_energy": "P 79%, O 21%", "motion": "stretches P–O"}, {"frequency_cm-1": 802, "symmetry": "B1 (∥ c)", "relative_intensity": 1, "raman_active": true, "kinetic_energy": "P 80%, O 20%", "motion": "stretches P–O"}, {"frequency_cm-1": 941, "symmetry": "B3 (∥ a)", "relative_intensity": 61, "raman_active": true, "kinetic_energy": "O 84%, P 16%", "motion": "stretches P–O"}, {"frequency_cm-1": 942, "symmetry": "B2 (∥ b)", "relative_intensity": 0, "raman_active": true, "kinetic_energy": "O 84%, P 16%", "motion": "stretches P–O"}, {"frequency_cm-1": 982, "symmetry": "B2 (∥ b)", "relative_intensity": 4, "raman_active": true, "kinetic_energy": "O 82%, Mo 17%"}, {"frequency_cm-1": 991, "symmetry": "B3 (∥ a)", "relative_intensity": 14, "raman_active": true, "kinetic_energy": "O 82%, Mo 16%"}, {"frequency_cm-1": 1017, "symmetry": "B1 (∥ c)", "relative_intensity": 20, "raman_active": true, "kinetic_energy": "O 88%"}, {"frequency_cm-1": 1028, "symmetry": "A", "relative_intensity": null, "raman_active": true, "kinetic_energy": "O 88%"}, {"frequency_cm-1": 1058, "symmetry": "B2 (∥ b)", "relative_intensity": 100, "raman_active": true, "kinetic_energy": "O 74%, P 25%", "motion": "stretches P–O"}, {"frequency_cm-1": 1060, "symmetry": "B3 (∥ a)", "relative_intensity": 4, "raman_active": true, "kinetic_energy": "O 75%, P 24%", "motion": "stretches P–O"}, {"frequency_cm-1": 1122, "symmetry": "B2 (∥ b)", "relative_intensity": 10, "raman_active": true, "kinetic_energy": "O 96%", "motion": "stretches P–O"}, {"frequency_cm-1": 1127, "symmetry": "B3 (∥ a)", "relative_intensity": 0, "raman_active": true, "kinetic_energy": "O 91%", "motion": "stretches P–O"}, {"frequency_cm-1": 1184, "symmetry": "B1 (∥ c)", "relative_intensity": 3, "raman_active": true, "kinetic_energy": "O 73%, P 27%", "motion": "stretches P–O"}, {"frequency_cm-1": 1186, "symmetry": "A", "relative_intensity": null, "raman_active": true, "kinetic_energy": "O 74%, P 26%", "motion": "stretches P–O"}, {"frequency_cm-1": 1205, "symmetry": "B2 (∥ b)", "relative_intensity": 14, "raman_active": true, "kinetic_energy": "O 59%, P 41%", "motion": "stretches P–O"}, {"frequency_cm-1": 1214, "symmetry": "B3 (∥ a)", "relative_intensity": 9, "raman_active": true, "kinetic_energy": "O 61%, P 39%", "motion": "stretches P–O"}, {"frequency_cm-1": 1218, "symmetry": "A", "relative_intensity": null, "raman_active": true, "kinetic_energy": "O 57%, P 42%", "motion": "stretches P–O"}, {"frequency_cm-1": 1296, "symmetry": "B1 (∥ c)", "relative_intensity": 51, "raman_active": true, "kinetic_energy": "O 59%, P 41%", "motion": "stretches P–O"}]}, "structure": {"cell": {"a": 4.89, "b": 7.315, "c": 7.616}, "sites": [["Mo", "2a", 0, 0, 0.2112], ["P", "4c", 0.2434, 0.8875, 0.6406], ["O", "2a", 0, 0, 0.7256], ["O", "2b", 0, 0.5, 0.2941], ["O", "4c", 0.2144, 0.8886, 0.0766], ["O", "4c", 0.2214, 0.8792, 0.4466], ["O", "4c", 0.2515, 0.2079, 0.2644]], "relaxed_in": "r²SCAN+rVV10", "starting_structure": "a calculated one from the Alexandria database"}, "ground_state": {"method": "r²SCAN+rVV10", "program": "dft", "energy_above_hull_meV_per_atom": 0, "magnetic_order": "none"}, "notes_on_the_results": {"notes": ["The Born charges, as means over directions and each element's atoms, are 4.60 for Mo, 4.05 for P and −1.59 for O. A line's dipole needn't follow from the mean Born charges, since their principal values run from 3.23 to 4.79 for P and from −3.89 to −0.42 for O."]}, "run_times": {"this_property": ["r²SCAN+rVV10 finite-difference Γ-point phonons with their ground state (22 atoms, 54 k-points): 1.8 min on 16 vCPUs (AMD EPYC).", "r²SCAN DFPT permittivity and Born charges with their ground state (22 atoms, 54 k-points, further k-points of its own for the field's response): 11 s on 16 vCPUs (AMD EPYC).", "Together these used 31 vCPU-minutes."]}}